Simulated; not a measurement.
{"formula": "Sr2SnS5", "space_group": "P2_12_12", "property": "surface energy and band edges", "of": {"face": "(1 0 0)", "termination": "half a plane of Sr2S2, with S at 1.37 Å beneath it as cut"}, "method": {"name": "r²SCAN on a slab, with HSE06 for the band edges that are marked so", "program": "dft", "known_error": "In our tests on ten faces, ionisation energies were on average 0.4 eV off in HSE06 and 0.8 in r²SCAN, and up to 1.1 and 1.7 too low (MgO), and seven faces' affinities 0.3 and 0.4 eV off on average, and up to 0.9 and 1.2; the surface energy is untested."}, "notes": ["The band edges are the crystal's own, and leave out the face's states in the gap.", "The cut leaves half of one plane on each side, and a face that ends in a whole plane can have very different values.", "The slab is bare and stoichiometric. A learned potential (PET-OMat) chose its cut and starting positions, from which r²SCAN relaxed it, with its middle held. A reconstruction may have been missed.", "The values leave out spin–orbit coupling.", "The remaining notes are on the crystal's structure and ground state.", "The gap in r²SCAN is typically 20 to 30% too narrow, by our tests."], "caution": "Some of these results are doubtful; see the notes after them.", "structure": {"cell": {"a": 11.767, "b": 15.806, "c": 4.102}, "sites": [["Sr", "4c", 0.1228, 0.1785, 0.4896], ["Sr", "4c", 0.2479, 0.9291, 0.4761], ["Sn", "4c", 0.0631, 0.631, 0.9465], ["S", "2a", 0, 0, 0.2641], ["S", "2b", 0, 0.5, 0.6031], ["S", "4c", 0.0511, 0.8965, 0.9868], ["S", "4c", 0.1135, 0.7269, 0.494], ["S", "4c", 0.1346, 0.3219, 0.0161], ["S", "4c", 0.2498, 0.0689, 0.9694]], "relaxed_in": "r²SCAN", "starting_structure": "a calculated one from the Materials Project", "slab": {"atoms": 64, "thickness_A": 23.5, "surface_cell": {"a": 4.1, "b": 15.81, "gamma": 90.0}}}, "values": {"surface_energy_J_per_m2": 0.66, "ionisation_energy_eV": 4.65, "electron_affinity_eV": 3.29, "ionisation_energy_hse06_eV": 5.05, "electron_affinity_hse06_eV": 3.1, "gap_at_face_eV": 0.91, "filled_surface_states_above_valence_top_eV": 0.28, "empty_surface_states_below_conduction_bottom_eV": 0.17, "tensile_surface_stress_averaged_over_directions_N_per_m": 0.3, "outer_atoms_move_out_from_slab_middle_A": {"S": -0.02, "Sr": -0.41}}, "ground_state": {"method": "r²SCAN", "program": "dft", "energy_above_hull_meV_per_atom": 10, "magnetic_order": "none"}, "notes_on_the_results": {"notes": ["Relaxing forms new Sn–S bonds of 2.67 Å.", "The surface stress isn't converged with thickness: a thinner slab gives 0.0 N/m.", "The cut breaks 18.5 Sr–S (3.02 to 3.24 Å) bonds per nm², besides 3.1 Sr–S (3.57 Å) contacts, for the two new faces together.", "Another cut of this face, which the learned potential puts about as low or lower, wasn't calculated to the end or failed a check.", "The remaining notes are on the crystal's structure and ground state.", "The crystal lies 10 meV per atom above another structure of this formula, one built by analogy with a form of Sr₂SnSe₅, in space group P2_12_12 too but with its atoms arranged differently."]}, "run_times": {"this_property": ["The learned potential PET-OMat, first guess at the structure, which DFT may not use (32 atoms): 11 s on 4 vCPUs (AMD EPYC).", "The learned potential PET-OMat, screening and relaxations of candidate slabs, 3 runs (at most 128 atoms): from 42 s (1 face) to 11 min (14 faces) on 16 vCPUs (AMD EPYC), summing to 13 min.", "r²SCAN relaxation in a fixed cell, 8 runs (cell with vacuum): from 36 s (32 atoms, 8 k-points, 6 steps) to 6.5 min (192 atoms, 2 k-points, 9 steps) on 16 vCPUs (Intel Xeon), summing to 28 min.", "r²SCAN single point, 16 runs: from 13 s (32 atoms, 8 k-points, cell with vacuum) to 10 min (192 atoms, 6 k-points, cell with vacuum) on 16 vCPUs, summing to 43 min.", "r²SCAN single point, 3 runs (32 atoms): from 44 s (20 k-points) to 69 s (30 k-points) on 4 vCPUs (Intel Xeon), summing to 3.0 min.", "r²SCAN single point with band energies, 4 runs (cell with vacuum): from 1.9 min (64 atoms, 10 k-points, bands at 21 k-points) to 23 min (192 atoms, 6 k-points, bands at 9 k-points) on 16 vCPUs (Intel Xeon), summing to 47 min.", "r²SCAN single point with band energies, 2 runs (32 atoms, bands at 1 k-point): 42 s (12 k-points) and 60 s (24 k-points) on 4 vCPUs (Intel Xeon).", "HSE06 single point with band energies (32 atoms, 12 k-points, bands at 2 k-points): 58 s on 32 vCPUs (Intel Xeon).", "HSE06 single point, 4 runs (cell with vacuum): from 87 s (32 atoms, 6 k-points) to 7.7 min (128 atoms, 2 k-points) on 16 vCPUs (Intel Xeon), summing to 19 min.", "Together these used 41 vCPU-hours.", "These runs were for 5 cuts of its faces together."]}}